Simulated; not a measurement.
{"formula": "Ca2As2O7", "space_group": "C2/m", "property": "infrared spectrum", "method": {"name": "r²SCAN, from the harmonic vibrations at Γ and the Born charges", "program": "dft", "known_error": "In our tests of r²SCAN on 200 measured infrared and Raman lines of 41 crystals, half of the frequencies were within 1.6% and nine in ten within 7%, soft ones worst, but no intensity was compared with a measurement."}, "notes": ["By symmetry, the optical modes are 8Ag + 7Bg, seen in Raman spectra alone; and 6Au + 9Bu, seen in infrared spectra alone.", "The lines are at their harmonic, transverse frequencies, and a negative one is imaginary. Stability away from Γ wasn't calculated. Intensities are areas, averaged over directions and for a mole of the formula as it's written. A relative one has the largest as 100, and is null where symmetry forbids the line. Brackets give the direction of the field that is absorbed. Only the main shares of the kinetic energy are given. A line with no motion named may still stretch bonds.", "The remaining notes are on the crystal's structure and ground state.", "A real form can lie above another if it is made at high pressure or temperature. DFT can also misrank two forms, as r²SCAN puts rutile above anatase, and hcp Co above bcc.", "The gap in r²SCAN is typically 20 to 30% too narrow, by our tests."], "caution": "Some of these results are doubtful; see the notes after them.", "structure": {"cell": {"a": 7.064, "b": 9.321, "c": 4.909, "beta": 101.5}, "sites": [["Ca", "4g", 0, 0.3067, 0], ["As", "4i", 0.226, 0, 0.4092], ["O", "2c", 0, 0, 0.5], ["O", "4i", 0.381, 0, 0.7135], ["O", "8j", 0.2341, 0.1494, 0.2237]], "relaxed_in": "r²SCAN", "starting_structure": "a calculated one from the Materials Project"}, "values": {"infrared_active_lines": 15, "strongest_line_cm-1": null, "as_calculated_for_the_unstable_structure": {"strongest_line_cm-1": 852, "its_intensity_km_per_mol": 1343, "total_intensity_km_per_mol": 6915, "highest_polar_longitudinal_frequency_cm-1": 982, "lines": [{"frequency_cm-1": -59, "symmetry": "Au (∥ b)", "relative_intensity": 3, "raman_active": false, "kinetic_energy": "O 92%", "motion": "bends As₂O₇ groups"}, {"frequency_cm-1": -32, "symmetry": "Bu (⊥ b)", "relative_intensity": 3, "raman_active": false, "kinetic_energy": "O 96%", "motion": "bends As₂O₇ groups"}, {"frequency_cm-1": 124, "symmetry": "Bg", "relative_intensity": null, "raman_active": true, "kinetic_energy": "As 39%, Ca 31%, O 30%", "motion": "turns As₂O₇ groups"}, {"frequency_cm-1": 149, "symmetry": "Ag", "relative_intensity": null, "raman_active": true, "kinetic_energy": "As 44%, O 37%, Ca 20%", "motion": "turns As₂O₇ groups"}, {"frequency_cm-1": 151, "symmetry": "Bg", "relative_intensity": null, "raman_active": true, "kinetic_energy": "O 50%, Ca 45%"}, {"frequency_cm-1": 168, "symmetry": "Au (∥ b)", "relative_intensity": 4, "raman_active": false, "kinetic_energy": "O 94%", "motion": "bends As₂O₇ groups"}, {"frequency_cm-1": 207, "symmetry": "Bg", "relative_intensity": null, "raman_active": true, "kinetic_energy": "Ca 58%, O 34%"}, {"frequency_cm-1": 208, "symmetry": "Bu (⊥ b)", "relative_intensity": 21, "raman_active": false, "kinetic_energy": "Ca 70%, As 16%"}, {"frequency_cm-1": 234, "symmetry": "Bu (⊥ b)", "relative_intensity": 33, "raman_active": false, "kinetic_energy": "Ca 49%, O 33%, As 18%"}, {"frequency_cm-1": 250, "symmetry": "Ag", "relative_intensity": null, "raman_active": true, "kinetic_energy": "Ca 42%, O 33%, As 25%"}, {"frequency_cm-1": 287, "symmetry": "Au (∥ b)", "relative_intensity": 19, "raman_active": false, "kinetic_energy": "Ca 62%, O 19%, As 19%"}, {"frequency_cm-1": 296, "symmetry": "Bu (⊥ b)", "relative_intensity": 36, "raman_active": false, "kinetic_energy": "O 83%", "motion": "bends As₂O₇ groups"}, {"frequency_cm-1": 298, "symmetry": "Ag", "relative_intensity": null, "raman_active": true, "kinetic_energy": "O 50%, Ca 28%, As 22%"}, {"frequency_cm-1": 303, "symmetry": "Bg", "relative_intensity": null, "raman_active": true, "kinetic_energy": "Ca 54%, O 36%"}, {"frequency_cm-1": 314, "symmetry": "Ag", "relative_intensity": null, "raman_active": true, "kinetic_energy": "O 71%, As 25%", "motion": "bends As₂O₇ groups"}, {"frequency_cm-1": 337, "symmetry": "Bu (⊥ b)", "relative_intensity": 4, "raman_active": false, "kinetic_energy": "O 55%, As 32%", "motion": "bends As₂O₇ groups"}, {"frequency_cm-1": 338, "symmetry": "Bg", "relative_intensity": null, "raman_active": true, "kinetic_energy": "O 95%", "motion": "bends As₂O₇ groups"}, {"frequency_cm-1": 367, "symmetry": "Au (∥ b)", "relative_intensity": 21, "raman_active": false, "kinetic_energy": "O 88%", "motion": "bends As₂O₇ groups"}, {"frequency_cm-1": 369, "symmetry": "Ag", "relative_intensity": null, "raman_active": true, "kinetic_energy": "O 72%, As 21%", "motion": "bends As₂O₇ groups"}, {"frequency_cm-1": 389, "symmetry": "Bu (⊥ b)", "relative_intensity": 71, "raman_active": false, "kinetic_energy": "O 83%", "motion": "bends As₂O₇ groups"}, {"frequency_cm-1": 414, "symmetry": "Bg", "relative_intensity": null, "raman_active": true, "kinetic_energy": "O 77%, As 16%", "motion": "bends As₂O₇ groups"}, {"frequency_cm-1": 437, "symmetry": "Au (∥ b)", "relative_intensity": 11, "raman_active": false, "kinetic_energy": "O 94%", "motion": "bends As₂O₇ groups"}, {"frequency_cm-1": 467, "symmetry": "Ag", "relative_intensity": null, "raman_active": true, "kinetic_energy": "O 61%, As 39%", "motion": "bends As₂O₇ groups"}, {"frequency_cm-1": 797, "symmetry": "Bu (⊥ b)", "relative_intensity": 67, "raman_active": false, "kinetic_energy": "O 94%", "motion": "stretches As–O"}, {"frequency_cm-1": 843, "symmetry": "Au (∥ b)", "relative_intensity": 89, "raman_active": false, "kinetic_energy": "O 79%, As 21%", "motion": "stretches As–O antisymmetrically"}, {"frequency_cm-1": 852, "symmetry": "Bu (⊥ b)", "relative_intensity": 100, "raman_active": false, "kinetic_energy": "O 79%, As 21%", "motion": "stretches As–O antisymmetrically"}, {"frequency_cm-1": 863, "symmetry": "Ag", "relative_intensity": null, "raman_active": true, "kinetic_energy": "O 86%", "motion": "stretches As–O"}, {"frequency_cm-1": 866, "symmetry": "Bg", "relative_intensity": null, "raman_active": true, "kinetic_energy": "O 79%, As 21%", "motion": "stretches As–O antisymmetrically"}, {"frequency_cm-1": 875, "symmetry": "Ag", "relative_intensity": null, "raman_active": true, "kinetic_energy": "O 90%", "motion": "stretches As–O"}, {"frequency_cm-1": 933, "symmetry": "Bu (⊥ b)", "relative_intensity": 33, "raman_active": false, "kinetic_energy": "O 98%", "motion": "stretches As–O antisymmetrically"}]}}, "ground_state": {"method": "r²SCAN", "program": "dft", "energy_above_hull_meV_per_atom": 9, "magnetic_order": "none"}, "notes_on_the_results": {"notes": ["The second strongest line, at 843 cm⁻¹, is 89% as strong as the strongest, so a small error could make them change places. No line or strength counts as a value, since the structure is unstable.", "The Born charges, as means over directions and each element's atoms, are 2.50 for Ca, 3.75 for As and −1.78 for O.", "An imaginary frequency means that in r²SCAN the crystal would distort along that vibration. Moving the atoms along the vibration at 59i cm⁻¹ would lower the space group to C2.", "The remaining notes are on the crystal's structure and ground state.", "The crystal lies 9 meV per atom above another structure of this formula, one built by analogy with a form of Ca₂V₂O₇, in space group P-1."]}, "run_times": {"this_property": ["r²SCAN DFPT Γ-point phonons, permittivity and Born charges with their ground state (11 atoms, 60 k-points, further k-points of its own for the field's response): 19 s on 16 vCPUs (AMD EPYC)."]}}